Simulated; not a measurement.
{"title": "A matched pair for the selective deposition of Mo: Mo(C₆H₆)₂, with no inhibitor, on oxidised Co and on SiO₂", "precursor": "Mo(C₆H₆)₂ [bis(benzene)molybdenum]", "co-reactant": "H₂ [hydrogen]", "series": ["Selective deposition: Mo(C₆H₆)₂ [bis(benzene)molybdenum], with no inhibitor, on two surfaces. The first is each member in turn, and the second is amorphous SiO₂ with 4.1 OH per nm²", "Selective deposition: each precursor, with no inhibitor, on two surfaces. The first is wurtzite CoO(0001) with 5.7 bridging OH per nm² (a model of cobalt's native oxide), and the second is amorphous SiO₂ with 4.1 OH per nm²"], "method": "Plane-wave PAW DFT, on periodic slabs. Learned potentials quenched any glass and proposed the poses and paths, and r²SCAN+rVV10 refined the lowest, so it gives the structures, bond lengths and charges. The other functionals' energies are single points on those structures, with hybrids only where the slab has a gap. A lower pose or path may exist, and only a few sorts of first reaction were searched.", "known_errors": "Such calculations failed our test of whether they predict a measured selectivity. A kinetic rule, which we fixed beforehand, turned their energies into a call of growth on one surface, on the other, or with no selectivity. It was right for 22 of 50 published cases (44%), where always saying “no selectivity” is right for 25. Of the 25 selective cases it got 6 and had 3 backwards, and it called 9 of the other 25 selective. Where all the functionals agreed it was right for 19 of 38. On 24 further cases it got 11, as does that same guess. This tests the slabs, the energies and that rule together, and says nothing of any one energy's accuracy. The simpler comparisons of rates that are given here weren't tested themselves, and neither they nor the methods' agreement should be read as a forecast of whether or where a film grows. Each surface is one small, ideal patch, which is taken to stay as it is. A rate is that of the most reactive site that was found, however scarce, so a face with few such sites can seem as reactive as one with many. Steps, grain boundaries, dirt, later reactions, the precursor's decomposition in the gas and the growth of nuclei are left out, so a ratio of first steps' rates isn't a film's selectivity. This method's transition states missed our check against measurements: r²SCAN+rVV10 put 18 of 19, mostly of small molecules on silicon and metals, lower against the gas than experiments do, and was off by 0.38 eV on average (76% of their mean size, or 3.7 decades in a rate at 250 °C), and rev-vdW-DF2 by 0.30 eV (59%). A second check judged r²SCAN+rVV10's mean errors by pass marks that we fixed beforehand. Its measurements are mostly of small molecules, and its desorptions mostly of weakly bound ones, near 200 K. The 55 free-energy barriers to desorption from metals were 22% off, mostly too high, which passes, but is no better than guessing one value for all (rev-vdW-DF2 was 30% off, mostly too low, and misses). Without Au and Ag r²SCAN+rVV10's error is 32%, which would miss. The 31 on bare oxides and graphite were 18% off, which passes (rev-vdW-DF2 was 29% off, and misses). The 20 prefactors of desorption were 1.5 decades off, mostly too high, which only just passes, but is no better than guessing one value for all. The 16 free-energy barriers to a first reaction on metals were 26% off, mostly too low, which misses (rev-vdW-DF2 was 26% off, mostly too low, and misses). The 14 free-energy barriers to a layer's decomposition on metals were 51% off, mostly too high, which misses, and is no better than guessing one value for all (rev-vdW-DF2 was 50% off, and misses). The worst was four times too high, in a perfect layer that left its fragments no free site, and 3 more layers gave no value. The 10 chances that a precursor reacts at a collision were 4.2 decades off, too high in 8, which misses, and is no better than guessing one value for all (rev-vdW-DF2 was 4.0 decades off, too high in 8, and misses). About half of those references are our estimates from the dose that saturates a face, whereas the calculation is for its best site. The 12 chances that H₂ or CH₄ reacts at a collision with a metal were 1.6 decades off, too high in 12, which passes (rev-vdW-DF2 was 1.0 decades off, too high in 10, and passes). The 43 full layers' densities were 27% off, which misses. On metals the outcome was right for 42 of 43 molecules that react on heating, and 18 of 27 that leave whole, which misses. Another 5 of its slowest cases hadn't ended. No rate was checked for a precursor of Mo, Ru or Hf, on a native oxide, or for any precursor on a layer. On the cobalt oxide, rev-vdW-DF2 and optB88-vdW nearly close the slab's gap (to 0.1 and 0.2 eV, against 0.9 in r²SCAN+rVV10 and 2.6 in HSE06-D3(BJ)), so their values there deserve less trust. For two layers' loss by heat they put the products 0.4 to 1.1 eV (18 to 36%) below r²SCAN+rVV10's, where HSE06-D3(BJ) put them 0.3 eV above. The SiO₂ slab isn't in its lowest form. The values here count from the slab as it was prepared, unless they say otherwise.", "definitions": "Energies are electronic ones, in eV, with no zero-point term. A binding energy, a top and a reaction energy count from the surface and the molecule apart, and are negative where they lie lower. A reaction's top is its highest saddle, or what stands in for one, and its products may lie higher still. Its barrier is that top above the whole molecule's bound state, as it's given. No barrier was searched between that state and the gas or a path's start, so the desorption barrier is taken as the binding's size. A reaction's values are those of the site where its path was followed, and its product may lie lower at another. A table of the fastest reaction's rates takes each method's own fastest at each temperature. A star marks what is bound to the surface, and ·H a molecule or ligand that has taken up a hydrogen.", "rates": {"about": "Rates are by transition-state theory, from each named method's energies on r²SCAN+rVV10's structures, with a value for each temperature. The spread is the range of the methods' logarithms. rev-vdW-DF2 and optB88-vdW are close kin, so their agreement shows little. Gases are ideal, with their translation, rigid rotation, symmetry number and spin. Calculated vibrations are r²SCAN+rVV10's harmonic ones, of the whole molecule and of the surface's light atoms that it engages. A small imaginary one counts as real, and any under 50 cm⁻¹ is raised to that. Estimated vibrations come from a rule of ours, which turns a gas's rigid motions into soft vibrations and is fitted to calculated ones, so their prefactors are only typical ones. On 919 calculated states, most of them outside that fit, it misses the free energy's thermal part by 12% on average (about 13-fold in a rate at 280 °C), and by far more with bulky ligands, so it's shifted to match a like calculated state where there is one. Where H₂ meets a precursor's fragment, the estimate for a top or an added product is instead the median of the like calculated ones, which misses those by 7% on average. Every site is taken to cover 0.2 nm², to match the calculated one, to ignore its neighbours and to trap each molecule that strikes it while it's empty. Desorption follows from that by detailed balance. “At once” marks a constant over kT/h, about 10¹³ s⁻¹, where this theory fails and no spread is given. A reaction's rate is how fast an unreacted site is converted for good, if that were its only reaction. A product can fall back until its by-product leaves, or until a further step uses it up, which is assumed to take a second. Only the time that a site spends unreacted is counted, so a rate can exceed that step's. The rate includes the wait for a molecule, so it can't exceed the collisions, and methods that all reach that limit may still differ on the barrier. Tunnelling, other conformers and a weakly bound molecule's free gliding are left out, so the spread isn't the whole error. These are single steps on an ideal face, and not rates of growth.", "celsius": [150, 250, 350], "pressures_Pa": {"precursor": 10, "co-reactant": 100}}, "surfaces": {"oxidised Co": {"is": "wurtzite CoO(0001) with 5.7 bridging OH per nm² (a model of cobalt's native oxide)", "note": "A real native oxide is disordered, has the metal beneath it, and is closer to Co(OH)₂ and rock-salt CoO, whose Co has six bonds. Wurtzite stands in for those because a rock-salt slab had several orbital states within about 0.1 eV, between which repeated runs differed. No Hubbard U is applied to Co.", "slab's_band_edges_from_the_vacuum_eV": {"r²SCAN+rVV10": {"highest_filled": -4.19, "lowest_empty": -3.25}, "HSE06-D3(BJ)": {"highest_filled": -5.26, "lowest_empty": -2.65}}}, "SiO₂": {"is": "amorphous SiO₂ with 4.1 OH per nm²", "note": "This is one patch of 1.5 nm² of one glass, whose sites differ from each other and from other patches'. It has strained small rings, and hollows about 5 Å deep.", "slab's_band_edges_from_the_vacuum_eV": {"r²SCAN+rVV10": {"highest_filled": -8.15, "lowest_empty": -1.93}, "HSE06-D3(BJ)": {"highest_filled": -9.09, "lowest_empty": -1.75}}}}, "precursor_on_the_clean_surfaces": {"oxidised Co": {"cell": "1.40 nm², 120 atoms before the gas, 1×1 k-points and 540 eV", "whole_molecule": {"held_by": "no bond or hydrogen bond, going by distances", "shortest_distances_Å": {"its Mo to the face's H": 2.78}, "bader_charge_of_the_bound_molecule_e": 0.05, "binding_energy_eV": {"r²SCAN+rVV10": -0.82, "rev-vdW-DF2": -0.66, "optB88-vdW": -0.87, "HSE06-D3(BJ)": -0.78, "spread": "0.21 eV (26%)"}, "vibrations": "calculated", "desorption": {"log10_prefactor_per_second_at_250_C": 16.5, "log10_rate_constant_per_second": {"r²SCAN+rVV10": [8.0, 9.7, 10.8], "rev-vdW-DF2": [10.0, 11.3, 12.1], "optB88-vdW": [7.4, 9.2, 10.4], "HSE06-D3(BJ)": [8.5, 10.1, 11.1], "spread": [2.6, 2.1, 1.7]}}}, "fastest_reaction_by_r²SCAN+rVV10_at_250_C": {"equation": "Mo(C₆H₆)₂ → Mo(C₆H₆)* + C₆H₆", "doubts": ["Some of these results are doubtful; see the notes after them."], "sort": "loss of its C₆H₆ to the gas", "lengths_at_its_top_Å": {"Mo–C, parting": 2.44, "Mo–O, forming": 2.71}, "barrier_eV": {"r²SCAN+rVV10": 0.99, "rev-vdW-DF2": 0.85, "optB88-vdW": 0.8, "HSE06-D3(BJ)": 1.09, "spread": "0.29 eV (29%)"}, "reaction_energy_with_the_by_product_in_the_gas_eV": {"r²SCAN+rVV10": -0.33, "rev-vdW-DF2": -0.88, "optB88-vdW": -1.05, "HSE06-D3(BJ)": 0.3, "spread": "1.35 eV (409%)"}, "vibrations": "calculated", "log10_prefactor_per_second_at_250_C": 12.9, "notes_on_the_results": {"doubts": ["Another proposed path, which might be lower, came to nothing in DFT."]}}, "log10_rate_of_the_fastest_reaction_per_site_per_second": {"r²SCAN+rVV10": [-2.3, -1.9], "rev-vdW-DF2": [-2.6, -2.1, -1.7], "optB88-vdW": [0.6, 0.5, 0.5], "HSE06-D3(BJ)": [-4.0, -3.2, -2.7]}, "other_reactions": [{"equation": "O–H* + Mo(C₆H₆)₂ → O–Mo(C₆H₆)(C₆H₆·H)*", "doubts": ["Some of these results are doubtful; see the notes after them."], "notes_on_the_results": {"doubts": ["At 250 °C its product mostly falls back.", "Its saddle is DFT's version of a proposed path's top, and wasn't joined to the reactants and the product, so a higher one may lie on the way.", "Its reaction energy is that of a lower form of the product, to which no way was calculated."]}}, {"equation": "Mo(C₆H₆)₂ → C₁₂H₁₁Mo* + H*, by C–H scission", "notes_on_the_results": {"doubts": ["At 250 °C its product mostly falls back.", "A path with a saddle 1.17 eV lower was passed over, for its poorer product or its other stages."]}}]}, "SiO₂": {"cell": "1.45 nm², 101 atoms before the gas, 1×1 k-points and 540 eV", "whole_molecule": {"held_by": "no bond or hydrogen bond, going by distances", "shortest_distances_Å": {"its Mo to the face's H": 2.81}, "bader_charge_of_the_bound_molecule_e": 0.11, "binding_energy_eV": {"r²SCAN+rVV10": -1.07, "rev-vdW-DF2": -0.94, "optB88-vdW": -1.21, "HSE06-D3(BJ)": -1.13, "ωB97M-V": -1.14, "spread": "0.27 eV (25%)"}, "vibrations": "calculated", "desorption": {"log10_prefactor_per_second_at_250_C": 16.7, "log10_rate_constant_per_second": {"r²SCAN+rVV10": [5.6, 7.7, 9.2], "rev-vdW-DF2": [7.2, 9.0, 10.2], "optB88-vdW": [4.0, 6.5, 8.1], "HSE06-D3(BJ)": [4.9, 7.2, 8.7], "ωB97M-V": [4.8, 7.1, 8.6], "spread": [3.2, 2.5, 2.1]}}}, "fastest_reaction_by_r²SCAN+rVV10_at_250_C": {"equation": "O–H* + Mo(C₆H₆)₂ → O–Mo(C₆H₆)(C₆H₆·H)*", "doubts": ["Some of these results are doubtful; see the notes after them."], "sort": "addition of the face's O–H to its C₆H₆ ligand and its Mo", "lengths_at_its_top_Å": {"O–H, parting": 3.29, "H–C, forming": 2.34, "Mo–O, forming": 2.79}, "bader_charge_of_the_gas's_atoms_at_its_end_e": 0.84, "barrier_eV": {"r²SCAN+rVV10": 1.08, "rev-vdW-DF2": 0.95, "optB88-vdW": 0.79, "HSE06-D3(BJ)": 1.28, "ωB97M-V": 1.22, "spread": "0.49 eV (45%)"}, "vibrations": "calculated", "log10_prefactor_per_second_at_250_C": 12.3, "notes_on_the_results": {"doubts": ["By r²SCAN+rVV10 at 250 °C its product mostly falls back, so its rate rests on the assumed further step, and would be higher if that is quicker.", "Another proposed path, which might be lower, came to nothing in DFT.", "Its reaction energy is that of a lower form of the product, to which no way was calculated."]}}, "log10_rate_of_the_fastest_reaction_per_site_per_second": {"r²SCAN+rVV10": [-3.1, -5.2, -6.6], "rev-vdW-DF2": [-3.7, -5.7, -7.0], "optB88-vdW": [0.4, -2.0, -4.0], "HSE06-D3(BJ)": [-4.4, -6.2, -7.5], "ωB97M-V": [-4.0, -5.9, -7.2], "spread": [4.8, 4.2, 3.5]}, "other_reactions": [{"equation": "Mo(C₆H₆)₂ → Mo(C₆H₆)* + C₆H₆", "no_result": "DFT followed it, but its top, its product or its rate was unsound, so its values are left out. As calculated it wasn't clearly faster than those that are given, though it might be."}]}}, "co_reactant_on_the_clean_surface": {"oxidised Co": {"cell": "1.40 nm², 120 atoms before the gas, 1×1 k-points and 540 eV", "whole_molecule": {"held_by": "no bond or hydrogen bond, going by distances", "shortest_distances_Å": {"its H to the face's Co": 2.86}, "bader_charge_of_the_bound_molecule_e": -0.01, "binding_energy_eV": {"r²SCAN+rVV10": -0.11, "rev-vdW-DF2": -0.05, "optB88-vdW": -0.08, "HSE06-D3(BJ)": -0.12, "spread": "0.07 eV (64%)"}, "vibrations": "calculated", "desorption": {"log10_rate_constant_per_second": {"r²SCAN+rVV10": [12.8, 12.9, 12.9], "rev-vdW-DF2": ["at once", "at once", "at once"], "optB88-vdW": ["at once", "at once", 13.1], "HSE06-D3(BJ)": [12.7, 12.8, 12.8]}}}, "fastest_reaction_by_r²SCAN+rVV10_at_250_C": {"equation": "OH* + H₂ → H* + H₂O (one of its paths)", "doubts": ["Some of these results are doubtful; see the notes after them."], "sort": "condensation of its H–H with the face's O–H group", "lengths_at_its_top_Å": {"H–H, parting": 0.81, "H–O, forming": 1.74, "Co–H, forming": 1.81}, "barrier_eV": {"r²SCAN+rVV10": 0.41, "rev-vdW-DF2": 0.33, "optB88-vdW": 0.36, "HSE06-D3(BJ)": 0.44, "spread": "0.11 eV (27%)"}, "top_eV": {"r²SCAN+rVV10": 0.3, "rev-vdW-DF2": 0.28, "optB88-vdW": 0.28, "HSE06-D3(BJ)": 0.32, "spread": "0.04 eV (13%)"}, "reaction_energy_with_the_by_product_in_the_gas_eV": {"r²SCAN+rVV10": 0.99, "rev-vdW-DF2": 0.51, "optB88-vdW": 0.64, "HSE06-D3(BJ)": 0.97, "spread": "0.48 eV (48%)"}, "desorption_barrier_of_the_by_product_eV": {"r²SCAN+rVV10": 1.15, "rev-vdW-DF2": 0.73, "optB88-vdW": 0.81, "HSE06-D3(BJ)": 1.19, "spread": "0.46 eV (40%)"}, "vibrations": "calculated and estimated", "notes_on_the_results": {"doubts": ["Its top has no imaginary vibration among the atoms that were moved, so it's very flat, or needs more of the face to move."]}}, "log10_rate_of_the_fastest_reaction_per_site_per_second": {"r²SCAN+rVV10": [-5.0, -2.7, -1.1], "rev-vdW-DF2": [-0.1, 0.9], "optB88-vdW": [-0.9, 0.5, 1.3], "HSE06-D3(BJ)": [-4.8, -2.5, -1.0]}, "other_reactions": [{"equation": "H₂ → H* + H*", "r²SCAN+rVV10": {"top_eV": 0.29, "reaction_energy_eV": -0.16}, "notes_on_the_results": {"doubts": ["At 250 °C its product mostly falls back."]}}, {"equation": "OH* + H₂ → H* + H₂O (one of its paths)", "doubts": ["Some of these results are doubtful; see the notes after them."], "r²SCAN+rVV10": {"top_eV": 0.2, "reaction_energy_with_the_by_product_in_the_gas_eV": 1.33, "the_same_with_the_product_settled_to_a_lower_form_which_the_rates_do_not_use_eV": 0.99}, "notes_on_the_results": {"doubts": ["Its rate has the by-product leave before the product takes its settled form. If the two go together, the reaction may last more readily than its rate says, by up to 3.2 decades in r²SCAN+rVV10 at 250 °C."]}}]}}, "co_reactant_on_what_the_precursor_leaves_at_250_C": {"SiO₂": {"the_fragment": "It's the product of O–H* + Mo(C₆H₆)₂ → O–Mo(C₆H₆)(C₆H₆·H)*. The fragment is taken as given. By r²SCAN+rVV10 at 250 °C and 10 Pa it forms at 10^-0.2 s⁻¹ for each site, and falls back at 10^5.0 s⁻¹. That first reaction has doubts of its own. ·H₂ marks a ligand that has taken up two hydrogens. An atom that is called the face's may be the fragment's.", "cell": "1.45 nm², 126 atoms before the gas, 1×1 k-points and 540 eV", "whole_molecule": {"held_by": "no bond or hydrogen bond, going by distances", "shortest_distances_Å": {"its H to the face's H": 2.26}, "bader_charge_of_the_bound_molecule_e": 0.0, "binding_energy_eV": {"r²SCAN+rVV10": -0.09, "rev-vdW-DF2": -0.09, "optB88-vdW": -0.11, "HSE06-D3(BJ)": -0.11, "ωB97M-V": -0.11, "spread": "0.02 eV"}, "vibrations": "calculated", "desorption": {"log10_rate_constant_per_second": {"r²SCAN+rVV10": ["at once", "at once", "at once"], "rev-vdW-DF2": ["at once", "at once", "at once"], "optB88-vdW": ["at once", "at once", 13.1], "HSE06-D3(BJ)": ["at once", "at once", 13.1], "ωB97M-V": ["at once", "at once", 13.1]}}}, "fastest_reaction_by_r²SCAN+rVV10_at_250_C": {"equation": "Mo(C₆H₆)(C₆H₆·H)* + H₂ → MoH(C₆H₆)(C₆H₆·H)* + H*, with that H on an atom that held the fragment, and then MoC₁₂H₁₄ leaves to the gas", "doubts": ["Some of these results are doubtful; see the notes after them."], "sort": "scission of its H–H bond across the fragment's bond to the face", "lengths_at_its_top_Å": {"H–H, parting": 0.75, "H–O, forming": 2.28, "Mo–H, forming": 2.45}, "barrier_eV": {"r²SCAN+rVV10": 0.69, "rev-vdW-DF2": 0.68, "optB88-vdW": 0.68, "HSE06-D3(BJ)": 0.66, "ωB97M-V": 0.68, "spread": "0.03 eV (4%)"}, "reaction_energy_with_the_by_product_in_the_gas_eV": {"r²SCAN+rVV10": 1.17, "rev-vdW-DF2": 1.15, "optB88-vdW": 1.54, "HSE06-D3(BJ)": 1.14, "ωB97M-V": 1.25, "spread": "0.40 eV (34%)"}, "desorption_barrier_of_the_by_product_eV": {"r²SCAN+rVV10": 1.28, "rev-vdW-DF2": 1.19, "optB88-vdW": 1.52, "HSE06-D3(BJ)": 1.42, "ωB97M-V": 1.37, "spread": "0.33 eV (26%)"}, "vibrations": "calculated and estimated", "log10_prefactor_per_second_at_250_C": 11.7, "notes_on_the_results": {"doubts": ["Its by-product was taken away and the rest relaxed. A short scan of any bond that held it met nothing harder than the reaction itself, but no saddle was searched for, so the rate is an upper limit.", "A path with a saddle 0.29 eV lower was passed over, for its poorer product or its other stages."]}}, "other_reactions": [{"equation": "Mo(C₆H₆)(C₆H₆·H)* + H₂ → Mo(C₆H₆·H)(H₂)* + C₆H₆, with further changes of bonds, with the co-reactant's H–H bond parted", "doubts": ["Some of these results are doubtful; see the notes after them."], "r²SCAN+rVV10": {"reaction_energy_with_the_by_product_in_the_gas_eV": 1.17}, "notes_on_the_results": {"doubts": ["Its top is a constrained structure, and no saddle.", "Bonds other than its own changed too, and the energies include that."]}}, {"equation": "Mo(C₆H₆)(C₆H₆·H)* + H₂ → MoH(C₆H₆)* + C₆H₆·H₂", "doubts": ["Some of these results are doubtful; see the notes after them."], "r²SCAN+rVV10": {"reaction_energy_with_the_by_product_in_the_gas_eV": 1.67}, "notes_on_the_results": {"doubts": ["One of its bonds parts where no saddle was located, so its saddle is that of another stage."]}}]}}, "comparison": {"about": "These are calculated steps on ideal slabs, and no forecast of whether or where a film grows, even where the methods agree. A rule that we built on such steps called 22 of 50 published cases of selective deposition rightly (44%), where always saying “no selectivity” gets 25. What follows comes from the same states as the rates above. The precursor's uptake is how often an empty site gains it for at least a second. Where the bound molecule stays that long, every collision is assumed to count, less any that a calculated saddle before that state turns back. Otherwise it's the collisions times the chance of its likeliest reaction that leaves its central atom there. It has a range where a product can fall back or carry that atom off, or where the whole molecule, if it ignored its neighbours, would fill most sites but leaves within a second, as the further step that uses that state up takes a second or no time. Where r²SCAN+rVV10 has a by-product leave within that second, its calculated exit is the further step, and gives no range.", "log10_of_the_precursor's_uptake_on_oxidised Co_over_that_on_SiO₂": {"r²SCAN+rVV10": ["-2.2 to 0.8", "-1.6 to 3.4", "-1.3 to 5.1"], "rev-vdW-DF2": ["-2.4 to 1.0", "-1.8 to 3.6", "-1.4 to 5.3"], "optB88-vdW": ["-3.7 to -0.3", "-3.2 to 2.5", "-2.7 to 4.4"], "HSE06-D3(BJ)": ["-2.2 to 0.3", "-1.7 to 3.0", "-1.3 to 4.8"], "spread": [1.6, 1.4]}, "at_250_C": "By r²SCAN+rVV10, on oxidised Co the precursor is taken up by reacting (Mo(C₆H₆)₂ → Mo(C₆H₆)* + C₆H₆), at about 10^-2 s⁻¹. On oxidised Co that reaction may have an easier way than the one that is given, so the rate may be too low. On SiO₂ the precursor is taken up by reacting (O–H* + Mo(C₆H₆)₂ → O–Mo(C₆H₆)(C₆H₆·H)*), at about 10^-5 s⁻¹, or at about 10^0 s⁻¹ if that product, which can fall back, is used up at once. On SiO₂ that reaction may have an easier way than the one that is given, so the rate may be too low. Its calculated uptake is left undecided between the two by all 4 methods."}}